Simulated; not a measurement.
{"formula": "Bi2Te2O7", "space_group": "C2/m", "property": "Seebeck coefficient against doping and temperature", "of": {"carriers": "electrons"}, "method": {"name": "Boltzmann equation at a constant relaxation time, on HSE06's bands with spin–orbit coupling, as our own script fitted them to its levels and r²SCAN's", "program": "The DFT code and BoltzTraP2 26.3.1", "known_error": "In our only tests with gaps over 1 eV in r²SCAN, on three oxides and TiCoSb, whose gaps reach 2.2 eV, it fell short of all 14 measured coefficients, typically by a third."}, "notes": ["BoltzTraP2 interpolated the bands from 319 k-points that symmetry leaves distinct, and misses further points near the edges by about 1 meV.", "Each mass is that of one parabolic band with as many electrons and the same conductivity or Seebeck coefficient.", "The values without an axis are for grains of all orientations side by side. In so low a symmetry the axes are the conductivity's principal ones, which are found anew at each doping and temperature.", "While one sign of carrier conducts, the coefficient depends on how the relaxation time changes with energy, and not on its length. The second set of values has scattering in proportion to the density of states, which in doped crystals missed measurements by more, nearly always falling short, and sometimes had the wrong sign.", "Doping only moves the Fermi level in the static crystal's bands, which is crude at 10²¹ per cm³. Phonon drag and polarons are left out, and whether the crystal can be so doped or so heated isn't calculated.", "The remaining notes are on the crystal's structure and ground state.", "With spin–orbit coupling a gap in r²SCAN is usually too narrow, so it needn't be nearer the real one than the gap without."], "caution": "Some of these results are doubtful; see the notes after them.", "values": {"net_doping_per_cm3": [1e+18, 1e+19, 1e+20, 1e+21], "seebeck_coefficient_microvolt_per_K": {"300 K": [-545, -352, -194, -91], "600 K": [-698, -500, -310, -141], "900 K": [-754, -556, -359, -170]}, "seebeck_coefficient_with_scattering_by_density_of_states_microvolt_per_K": {"300 K": [-446, -250, -76, -64], "600 K": [-580, -383, -200, -104], "900 K": [-670, -472, -282, -138]}, "seebeck_coefficient_by_axis_microvolt_per_K": {"best conducting": {"300 K": [-520, -327, -179, -89], "600 K": [-693, -496, -307, -139], "900 K": [-752, -554, -358, -169]}, "second": {"300 K": [-553, -358, -228, -94], "600 K": [-719, -521, -327, -144], "900 K": [-764, -566, -368, -174]}, "third": {"300 K": [-587, -393, -182, -92], "600 K": [-680, -482, -293, -138], "900 K": [-743, -545, -349, -168]}}, "conductivity_over_relaxation_time_1e18_per_ohm_m_s": {"300 K": [0.024, 0.23, 2.1, 17], "600 K": [0.019, 0.19, 1.8, 16], "900 K": [0.017, 0.17, 1.7, 16]}, "conductivity_over_relaxation_time_by_axis_1e18_per_ohm_m_s": {"best conducting": {"300 K": [0.034, 0.33, 2.7, 21], "600 K": [0.023, 0.23, 2.3, 20], "900 K": [0.021, 0.21, 2.1, 19]}, "second": {"300 K": [0.02, 0.2, 1.8, 18], "600 K": [0.018, 0.18, 1.8, 18], "900 K": [0.017, 0.17, 1.7, 17]}, "third": {"300 K": [0.017, 0.17, 1.8, 11], "600 K": [0.015, 0.14, 1.4, 11], "900 K": [0.012, 0.12, 1.2, 11]}}, "fermi_level_above_the_conduction_band_bottom_eV": {"300 K": [-0.09, -0.03, 0.04, 0.15], "600 K": [-0.27, -0.15, -0.02, 0.14], "900 K": [-0.47, -0.29, -0.1, 0.11]}, "conductivity_mass_in_electron_masses": {"300 K": [1.2, 1.2, 1.3, 1.7], "600 K": [1.5, 1.5, 1.6, 1.7], "900 K": [1.7, 1.7, 1.7, 1.8]}, "seebeck_mass_in_electron_masses": {"300 K": [1.5, 1.5, 2.0, 3.2], "600 K": [2.4, 2.4, 2.6, 2.8], "900 K": [2.5, 2.5, 2.5, 2.5]}, "highest_power_factor_over_relaxation_time_1e10_W_per_m_K2_s": {"300 K": 15, "600 K": 33, "900 K": 46}, "doping_at_that_power_factor_per_cm3": {"300 K": 7e+20, "600 K": 9e+20, "900 K": 1e+21}, "seebeck_coefficient_at_that_power_factor_microvolt_per_K": {"300 K": -110, "600 K": -152, "900 K": -170}, "gap_of_these_bands_eV": 3.41}, "structure": {"cell": {"a": 8.161, "b": 7.837, "c": 5.853, "beta": 98.38}, "sites": [["Bi", "4g", 0, 0.277, 0], ["Te", "4i", 0.2463, 0, 0.5756], ["O", "2c", 0, 0, 0.5], ["O", "4i", 0.4999, 0, 0.2273], ["O", "8j", 0.2331, 0.1877, 0.7768]], "relaxed_in": "r²SCAN", "starting_structure": "a calculated one from the Alexandria database"}, "ground_state": {"method": "r²SCAN", "program": "dft", "energy_above_hull_meV_per_atom": 52, "magnetic_order": "none"}, "notes_on_the_results": {"notes": ["The bands are r²SCAN's, corrected by a fit to HSE06's own levels at 40 k-points. Near the edges the fit misses a point that is left out of it by about 2 meV, on average.", "The bands have a gap of 3.41 eV, against a gap of 2.72 eV in r²SCAN with spin–orbit coupling.", "Within 0.3 eV of their bottom, the conduction bands have minima at Γ (one valley), at the zone-boundary point k = (0, 0, 0.5) (one valley, 0.08 eV higher), at the zone-boundary point k = (0.5, 0.5, 0) (2 valleys, 0.11 eV higher) and at Γ (one valley, 0.16 eV higher). Here k is in the reciprocal axes of the conventional cell. Valleys with a barrier of under 15 meV between them count as one.", "The highest power factor is sought among the dopings of 10¹⁷ to 10²¹ per cm³ that give the coefficient the carriers' own sign, and leave the Fermi level within 0.5 eV of the gap. At 900 K it is still rising at one of those limits.", "The remaining notes are on the crystal's structure and ground state.", "The crystal lies 52 meV per atom above another structure of this formula, one from the Materials Project in space group Pbcn.", "Without spin–orbit coupling, a wide gap in r²SCAN of an oxide of Bi is typically within about 10% of the measured edge of absorption."]}, "run_times": {"this_property": ["r²SCAN+SOC single point with band energies, 5 runs (11 atoms, 45 k-points): from 8 s (bands at 10 k-points) to 28 s (bands at 99 k-points) on 16 vCPUs (AMD EPYC), summing to 98 s.", "Gaussian-process model of a hybrid's correction to the bands, 3 runs: 1 to 2 s each on 4 vCPUs, summing to 4 s.", "HSE06+SOC single point with band energies, 2 runs (11 atoms, 3×3×3 k-mesh, light settings): 78 s (bands at 18 k-points) and 82 s (bands at 12 k-points) on 16 vCPUs (AMD EPYC).", "BoltzTraP2, band interpolation and Boltzmann transport (11 atoms, 6 bands, 319 irreducible k-points): 5 s on 4 vCPUs (AMD EPYC).", "BoltzTraP2, band interpolation and search for valleys (11 atoms, 6 bands, 319 irreducible k-points): 2 s on 4 vCPUs (Intel Xeon).", "Together these used 70 vCPU-minutes."]}}